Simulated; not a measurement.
{"formula": "Ba2MgPt2Sn3", "space_group": "Cm", "property": "optical response and colour of a metal", "method": {"name": "r²SCAN", "program": "dft", "known_error": "In our tests on 21 metals, its reflectance near 633 nm missed the measured one by 4 percentage points in the median, but by 19 to 28 in copper, TiN and AuAl₂, and in an earlier test by 38 in VN."}, "notes": ["The spectrum is that of independent particles, without local fields or spin–orbit coupling. The free electrons' damping isn't calculated, but taken as 0.1 eV. The transitions between bands are smeared by 0.1 eV, and their lifetimes, which would smooth peaks and dips, are left out.", "A reflectance is a flat surface's at normal incidence, and the colour is that of its mirror reflection in daylight. They and ε are means over polarisations. The film is free-standing and has that mean ε, and the sunlight is AM1.5G. The sphere is far smaller than the wavelength, and a value for a range is a mean over photon energy.", "The lowest plasmon is taken as the first energy at which ε₁ rises through zero with an ε₂ under 2, or under 5 if that zero is sharp. The strongest peak of energy loss can lie far higher. Over 8 eV ε₁ often grazes zero, so the plasmon can be many eV wide, and another zero could have counted. Its energy hasn't been tested against measurement."], "values": {"unscreened_plasma_energy_of_free_electrons_eV": 3.05, "least_unscreened_plasma_energy_over_polarisations_eV": 2.36, "polarisation_of_plasmon_and_onset": "in the direction in which the crystal conducts best", "lowest_plasmon_eV": 11.38, "interband_onset_eV": null, "reflectance_percent": {"450 nm": 42, "550 nm": 45, "633 nm": 46, "650 nm": 46}, "permittivity_at_633_nm": {"ε1": 0.56, "ε2": 13}, "interband_ε2": {"0.5 eV": 57, "0.75 eV": 52, "1 eV": 27, "1.25 eV": 17, "1.5 eV": 17, "2 eV": 13, "3 eV": 11, "5 eV": 5.8}, "colour_CIELAB": {"L*": 73, "a*": 0, "b*": 3, "C*": 3}, "sunlight_absorbed_by_an_opaque_piece_percent": 47, "daylight_through_a_10_nm_film_percent": 34, "width_of_hyperbolic_range_eV": 0.0, "absorption_of_a_small_sphere_in_water_um2_per_um3": {"400 to 700 nm": 20, "700 to 1350 nm": 7.6}, "mean_interband_ε2_from_800_to_2500_nm": 34}, "structure": {"cell": {"a": 12.565, "b": 4.465, "c": 7.736, "beta": 90.05}, "sites": [["Ba", "2a", 0, 0, 0], ["Ba", "2a", 0.1053, 0, 0.5029], ["Mg", "2a", 0.3665, 0, 0.3083], ["Pt", "2a", 0.2757, 0, 0.9926], ["Pt", "2a", 0.834, 0, 0.5011], ["Sn", "2a", 0.3922, 0, 0.689], ["Sn", "2a", 0.7174, 0, 0.8039], ["Sn", "2a", 0.7187, 0, 0.1952]], "relaxed_in": "r²SCAN", "starting_structure": "a calculated one from the Open Quantum Materials Database"}, "ground_state": {"method": "r²SCAN", "program": "dft", "energy_above_hull_meV_per_atom": 44, "magnetic_order": "none"}, "notes_on_the_results": {"notes": ["The free electrons' plasma energy is 3.05 eV (4.0 along b, 2.6 at 15° from a and 2.4 at 15° from c). The plasmon is given for light polarised in the direction in which the crystal conducts best. That polarisation's ε₁ first rises through zero at 1.86 eV, but with an ε₂ of 12 that is too damped to count as a plasmon. The lowest zero that is sharp, or has little loss, is the plasmon at 11.38 eV.", "Up to 8 eV, the mean ε₂ of the transitions between bands has a local peak of 68 at 0.6 eV. For light polarised in the direction in which the crystal conducts best, the ε₂ of the transitions between bands is already over 1 at 0.3 eV, the lowest energy that is looked at, so no onset is given. A clear window, in which it stays under 1 just above the plasmon, is looked for only where the plasmon lies under 5 eV.", "At 633 nm, by axis, ε is −0.64 + 15i along c, 1.1 + 13i along a and 1.2 + 12i along b. Depending on the polarisation, the reflectance runs from 44 to 50%, a contrast of 6 points.", "The absorption of a small sphere of it in water has no strong, clear peak between 0.5 and 5 eV, but rises to 76 μm² per μm³ by 5 eV. The sphere's plasmon needs ε₁ near −3.5 and a small ε₂.", "From 2.99 eV to 5.56 eV, ε₁ is negative for one polarisation and positive for another, and that is the widest of several such stretches. But to count as hyperbolic it has to be larger in size than ε₂ in both, and no such range is 0.05 eV wide. Within that stretch it comes nearest at 4.96 eV, where ε is −2.4 + 5.1i nearly perpendicular to the ab plane and 1.8 + 6.0i at 3° from a."]}, "run_times": {"this_property": ["r²SCAN single point with independent-particle optics (8 atoms, 288 k-points, 144-point k-mesh for the optics, 135 bands, k·p interpolation between the k-points): 4.4 min on 4 vCPUs (Intel Xeon)."]}}